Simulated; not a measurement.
{"formula": "Ti3VN4", "space_group": "Cmmm", "property": "orbital make-up of the electronic states", "method": {"name": "r²SCAN, with Löwdin's projections of the states", "program": "our DFT code", "known_error": "In our tests on 61 crystals, our DFT code and VASP agreed within 0.05 eV on a centre and 1 point on a share nine times in ten, but another choice of orbitals often changes a share by 10 to 60% of itself, and typically moves a centre by 0.1 eV, or by 0.3 for an early metal's d and 0.7 for a metal's p."}, "notes": ["Our DFT code projects the states on free atoms' orbitals, made orthogonal by Löwdin's method, and our own script averages over energy, so counts and shares are approximate.", "A shell's centre is the mean energy of the middle 80% of its filled states, over all its element's atoms, and its marks are the means around their 10% and 90% points. Its count includes its share of the bonds, so a formally empty shell has one too.", "What a shell has below the lowest energy that is counted, as in the 2s bands of N, O and F, is left out, so its count can be short.", "Energies are from the Fermi level, and states are counted down to −12 eV. A shell may have gaps between its marks, so its centre is a mean and needn't be a level. Weight in a distant band can pull a mark far out, and the centre too.", "Densities of states are of both spins, and are converged to about 5%, except beside narrow peaks and in dips. Those at the Fermi level are averaged over about 0.1 eV, so beside a steep edge they take in its tail.", "The rest of the states lies in shells that aren't named, such as most elements' outer s, or in no orbital, as between the atoms. Most metals' empty p shells aren't projected on, so their neighbours' counts and shares take in part of that weight.", "The remaining notes are on the crystal's structure and ground state.", "r²SCAN can give a metal moments that are too large, or that the real one lacks, and can choose the wrong order."], "values": {"filled_shells": {"Ti 3d": {"electrons_per_atom": 2.4, "centre_eV": -4.27, "lower_mark_eV": -6.9, "upper_mark_eV": -0.5}, "V 3d": {"electrons_per_atom": 3.5, "centre_eV": -2.86, "lower_mark_eV": -6.3, "upper_mark_eV": -0.4}, "N 2p": {"electrons_per_atom": 4.2, "centre_eV": -5.5, "lower_mark_eV": -7.2, "upper_mark_eV": -3.5}}, "states_at_the_fermi_level_per_eV_per_atom": 0.32, "mean_states_per_eV_per_atom_in_ranges_from_the_fermi_level": {"−1.5 to 0 eV": 0.34, "−0.3 to 0 eV": 0.36, "0 to 0.3 eV": 0.31, "0 to 1.5 eV": 0.65}, "shares_at_the_fermi_level_percent": {"Ti 3d": 61, "V 3d": 21, "N 2p": 15, "the rest": 2}, "states_at_the_fermi_level_per_eV_per_atom_of_its_element": {"Ti 3d": 0.52, "V 3d": 0.55, "N 2p": 0.099}}, "structure": {"cell": {"a": 5.97, "b": 8.435, "c": 2.982}, "sites": [["Ti", "2a", 0, 0, 0], ["Ti", "4f", 0.25, 0.25, 0.5], ["V", "2b", 0.5, 0, 0], ["N", "4h", 0.2469, 0, 0.5], ["N", "4i", 0, 0.2493, 0]], "relaxed_in": "r²SCAN", "starting_structure": "a calculated one from the Alexandria database"}, "ground_state": {"method": "r²SCAN", "program": "our DFT code", "energy_above_hull_meV_per_atom": 10, "magnetic_order": "antiferromagnetic"}, "notes_on_the_results": {"notes": ["Within 1.5 eV of the Fermi level the density of states, per eV and atom and averaged over about 0.1 eV, is highest (1.07) at the upper end of that range. Within 1.5 eV of the Fermi level it is lowest (0.18) at the lower end of that range."]}, "run_times": {"this_property": ["Our DFT code, r²SCAN single point with density of states (16 atoms, 9×9×9 k-mesh, 16×16×16 k-mesh for the density of states, spin-polarised): 1.8 min on 16 vCPUs (AMD EPYC)."]}}